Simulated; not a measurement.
{"formula": "Ni5Zn2AlB2", "space_group": "P4/mbm", "property": "optical response and colour of a metal", "method": {"name": "r²SCAN", "program": "dft", "known_error": "In our tests on 21 metals, its reflectance near 633 nm missed the measured one by 4 percentage points in the median, but by 19 to 28 in copper, TiN and AuAl₂, and in an earlier test by 38 in VN."}, "notes": ["The spectrum is that of independent particles, without local fields or spin–orbit coupling. The free electrons' damping isn't calculated, but taken as 0.1 eV. The transitions between bands are smeared by 0.1 eV, and their lifetimes, which would smooth peaks and dips, are left out.", "A reflectance is a flat surface's at normal incidence, and the colour is that of its mirror reflection in daylight. They and ε are means over polarisations. The film is free-standing and has that mean ε, and the sunlight is AM1.5G. The sphere is far smaller than the wavelength, and a value for a range is a mean over photon energy.", "The lowest plasmon is taken as the first energy at which ε₁ rises through zero with an ε₂ under 2, or under 5 if that zero is sharp. The strongest peak of energy loss can lie far higher. Over 8 eV ε₁ often grazes zero, so the plasmon can be many eV wide, and another zero could have counted. Its energy hasn't been tested against measurement."], "structure": {"cell": {"a": 8.636, "c": 2.794}, "sites": [["Ni", "2c", 0, 0.5, 0.5], ["Ni", "8j", 0.0666, 0.2217, 0.5], ["Zn", "4g", 0.1794, 0.6794, 0], ["Al", "2a", 0, 0, 0], ["B", "4g", 0.3771, 0.8771, 0]], "relaxed_in": "r²SCAN", "starting_structure": "a calculated one from the Alexandria database"}, "values": {"unscreened_plasma_energy_of_free_electrons_eV": 4.02, "least_unscreened_plasma_energy_over_polarisations_eV": 3.15, "polarisation_of_plasmon_and_onset": "along c", "lowest_plasmon_eV": 15.83, "interband_onset_eV": null, "reflectance_percent": {"450 nm": 43, "550 nm": 54, "633 nm": 56, "650 nm": 57}, "permittivity_at_633_nm": {"ε1": -5.1, "ε2": 13}, "interband_ε2": {"0.5 eV": 75, "0.75 eV": 55, "1 eV": 46, "1.25 eV": 32, "1.5 eV": 19, "2 eV": 12, "3 eV": 7.3, "5 eV": 8.3}, "plasmonic_quality_−ε1/ε2_at_633_nm": 0.4, "colour_CIELAB": {"L*": 78, "a*": -3, "b*": 10, "C*": 10}, "sunlight_absorbed_by_an_opaque_piece_percent": 38, "daylight_through_a_10_nm_film_percent": 34, "width_of_hyperbolic_range_eV": 0.0, "absorption_of_a_small_sphere_in_water_um2_per_um3": {"400 to 700 nm": 25, "700 to 1350 nm": 5.1}, "mean_interband_ε2_from_800_to_2500_nm": 42}, "ground_state": {"method": "r²SCAN", "program": "dft", "energy_above_hull_meV_per_atom": 72, "magnetic_order": "none"}, "notes_on_the_results": {"notes": ["The free electrons' plasma energy is 4.02 eV (3.1 across c and 5.3 along c). The plasmon is given for light polarised along c, where the crystal conducts best. That polarisation's ε₁ first rises through zero at 2.92 eV, but with an ε₂ of 5.9 that is too damped to count as a plasmon. The lowest zero that is sharp, or has little loss, is the plasmon at 15.83 eV.", "Up to 8 eV, the mean ε₂ of the transitions between bands has a local peak of 9.3 at 4.6 eV. For light polarised along c, the ε₂ of the transitions between bands is already over 1 at 0.3 eV, the lowest energy that is looked at, so no onset is given. A clear window, in which it stays under 1 just above the plasmon, is looked for only where the plasmon lies under 5 eV.", "At 633 nm, by axis, ε is −1.8 + 13i across c and −12 + 12i along c. Depending on the polarisation, it reflects 49% across c and 69% along c, a contrast of 20 points.", "Between 0.5 and 5 eV, a small sphere of it in water absorbs with its most prominent peak at 2.80 eV, where its cross-section for each volume is 35 μm² per μm³ and ε is −1.4 + 5.8i for the polarisation that absorbs most. By 5 eV that cross-section has risen further, to 50. The sphere's plasmon needs ε₁ near −3.5 and a small ε₂.", "From 4.12 eV to 4.77 eV, ε₁ is negative for one polarisation and positive for another, and that is the widest of several such stretches. But to count as hyperbolic it has to be larger in size than ε₂ in both, and no such range is 0.05 eV wide. Within that stretch it comes nearest at 4.44 eV, where ε is 3.9 + 9.0i across c and −1.8 + 8.3i along c."]}, "run_times": {"this_property": ["r²SCAN single point with independent-particle optics (20 atoms, 288 k-points, 144-point k-mesh for the optics, 246 bands, k·p interpolation between the k-points): 6.2 min on 4 vCPUs (Intel Xeon)."]}}